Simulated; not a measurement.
{"series": "on several surfaces: first Si₂Cl₆ binds at X–H and loses Cl as HCl; and in this step an H atom takes the grafted group's Cl, as HCl", "what_changes": "the surface", "about": "These values are gathered from the members' own records, and the series may have further members that aren't given here. A pair of members is compared in the methods that have both. The methods disagree on it if two put it in opposite orders, each by more than any stated margin, and it's otherwise too close to tell if one is within that margin. Signs are counted likewise. A percentage is null where the mean size is within the margin. Agreement between methods doesn't show that they're right.", "quantities": [{"quantity": "the barrier from the lowest earlier minimum on the surface to the saddle, in eV", "methods_and_checks": ["Plane-wave PAW DFT on slabs in the DFT code, with no zero-point terms. A learned potential proposed the structures, r²SCAN+rVV10 converged them, and any other method is a single point on those. This sort of step hasn't been checked against measurements. Where 17 of our saddles' energies from the gas were set against experiments, mostly for small molecules on silicon and metals, r²SCAN+rVV10 was off by 0.38 eV on average (70% of their mean size), and too low in 16. On the same structures the error was 0.30 eV (55%) in rev-vdW-DF2, 0.28 eV (51%) in RPBE. RPBE has no dispersion term, so can put a state that dispersion binds, as it does a large adsorbed molecule, far too high. The methods' agreement is therefore also counted without it. A value “on a cluster” is a hybrid's on the slab, corrected to the named method on a cluster that is cut from it, and so isn't independent of that hybrid's."], "members": [{"member": "α-cristobalite SiO₂(101) with 4.9 single silanols per nm²", "note": "Its radical was aimed by rule, with no wider search.", "r²SCAN+rVV10": 0.51, "CCSD(T) on a cluster": 0.84, "HSE06-D3(BJ)": 0.63, "rev-vdW-DF2": 0.34, "RPBE": 0.4, "ωB97M-V": 0.81}, {"member": "β-Si₃N₄(0001) with 6.0 NH₂ and 6.0 NH per nm²", "note": "Its radical was aimed by rule, with no wider search.", "r²SCAN+rVV10": 0.52, "CCSD(T) on a cluster": 0.77, "HSE06-D3(BJ)": 0.59, "rev-vdW-DF2": 0.34, "RPBE": 0.27, "ωB97M-V": 0.76}], "agreement": {"margin": 0.03, "all methods but CCSD(T) on a cluster and RPBE": {"on_each_member's_sign": {"agree": 2, "disagree": 0}, "on_each_pair's_order": {"agree": 0, "disagree": 0, "too_close_to_tell": 1}}, "all methods": {"on_each_member's_sign": {"agree": 2, "disagree": 0}, "on_each_pair's_order": {"agree": 0, "disagree": 0, "too_close_to_tell": 1}}, "HSE06-D3(BJ) against r²SCAN+rVV10": {"on_each_member's_sign": {"agree": 2, "disagree": 0}, "on_each_pair's_order": {"agree": 0, "disagree": 0, "too_close_to_tell": 1}, "mean_difference": 0.095, "mean_absolute_difference_as_percent_of_the_mean_size": 18.4, "mean_absolute_difference_in_changes_between_members_as_percent_of_their_mean_size": null}, "rev-vdW-DF2 against r²SCAN+rVV10": {"on_each_member's_sign": {"agree": 2, "disagree": 0}, "on_each_pair's_order": {"agree": 0, "disagree": 0, "too_close_to_tell": 1}, "mean_difference": -0.175, "mean_absolute_difference_as_percent_of_the_mean_size": 34.0, "mean_absolute_difference_in_changes_between_members_as_percent_of_their_mean_size": null}, "ωB97M-V against r²SCAN+rVV10": {"on_each_member's_sign": {"agree": 2, "disagree": 0}, "on_each_pair's_order": {"agree": 0, "disagree": 0, "too_close_to_tell": 1}, "mean_difference": 0.27, "mean_absolute_difference_as_percent_of_the_mean_size": 52.4, "mean_absolute_difference_in_changes_between_members_as_percent_of_their_mean_size": null}, "CCSD(T) on a cluster against r²SCAN+rVV10": {"on_each_member's_sign": {"agree": 2, "disagree": 0}, "on_each_pair's_order": {"agree": 0, "disagree": 0, "too_close_to_tell": 1}, "mean_difference": 0.29, "mean_absolute_difference_as_percent_of_the_mean_size": 56.3, "mean_absolute_difference_in_changes_between_members_as_percent_of_their_mean_size": null}, "RPBE against r²SCAN+rVV10": {"on_each_member's_sign": {"agree": 2, "disagree": 0}, "on_each_pair's_order": {"agree": 0, "disagree": 0, "too_close_to_tell": 1}, "mean_difference": -0.18, "mean_absolute_difference_as_percent_of_the_mean_size": 35.0, "mean_absolute_difference_in_changes_between_members_as_percent_of_their_mean_size": null}}}, {"quantity": "the largest rise on the whole way from the reactants to the products, any desorption included, in eV", "methods_and_checks": ["Plane-wave PAW DFT on slabs in the DFT code, with no zero-point terms. A learned potential proposed the structures, r²SCAN+rVV10 converged them, and any other method is a single point on those. This sort of step hasn't been checked against measurements. Where 17 of our saddles' energies from the gas were set against experiments, mostly for small molecules on silicon and metals, r²SCAN+rVV10 was off by 0.38 eV on average (70% of their mean size), and too low in 16. On the same structures the error was 0.30 eV (55%) in rev-vdW-DF2, 0.28 eV (51%) in RPBE. RPBE has no dispersion term, so can put a state that dispersion binds, as it does a large adsorbed molecule, far too high. The methods' agreement is therefore also counted without it. A value “on a cluster” is a hybrid's on the slab, corrected to the named method on a cluster that is cut from it, and so isn't independent of that hybrid's."], "members": [{"member": "α-cristobalite SiO₂(101) with 4.9 single silanols per nm²", "note": "Its radical was aimed by rule, with no wider search.", "r²SCAN+rVV10": 0.51, "CCSD(T) on a cluster": 0.85, "HSE06-D3(BJ)": 0.63, "rev-vdW-DF2": 0.34, "RPBE": 0.45, "ωB97M-V": 0.85}, {"member": "β-Si₃N₄(0001) with 6.0 NH₂ and 6.0 NH per nm²", "note": "Its radical was aimed by rule, with no wider search.", "r²SCAN+rVV10": 0.52, "CCSD(T) on a cluster": 0.8, "HSE06-D3(BJ)": 0.59, "rev-vdW-DF2": 0.34, "RPBE": 0.38, "ωB97M-V": 0.81}], "agreement": {"margin": 0.03, "all methods but CCSD(T) on a cluster and RPBE": {"on_each_member's_sign": {"agree": 2, "disagree": 0}, "on_each_pair's_order": {"agree": 0, "disagree": 0, "too_close_to_tell": 1}}, "all methods": {"on_each_member's_sign": {"agree": 2, "disagree": 0}, "on_each_pair's_order": {"agree": 0, "disagree": 0, "too_close_to_tell": 1}}, "HSE06-D3(BJ) against r²SCAN+rVV10": {"on_each_member's_sign": {"agree": 2, "disagree": 0}, "on_each_pair's_order": {"agree": 0, "disagree": 0, "too_close_to_tell": 1}, "mean_difference": 0.095, "mean_absolute_difference_as_percent_of_the_mean_size": 18.4, "mean_absolute_difference_in_changes_between_members_as_percent_of_their_mean_size": null}, "rev-vdW-DF2 against r²SCAN+rVV10": {"on_each_member's_sign": {"agree": 2, "disagree": 0}, "on_each_pair's_order": {"agree": 0, "disagree": 0, "too_close_to_tell": 1}, "mean_difference": -0.175, "mean_absolute_difference_as_percent_of_the_mean_size": 34.0, "mean_absolute_difference_in_changes_between_members_as_percent_of_their_mean_size": null}, "ωB97M-V against r²SCAN+rVV10": {"on_each_member's_sign": {"agree": 2, "disagree": 0}, "on_each_pair's_order": {"agree": 0, "disagree": 0, "too_close_to_tell": 1}, "mean_difference": 0.315, "mean_absolute_difference_as_percent_of_the_mean_size": 61.2, "mean_absolute_difference_in_changes_between_members_as_percent_of_their_mean_size": null}, "CCSD(T) on a cluster against r²SCAN+rVV10": {"on_each_member's_sign": {"agree": 2, "disagree": 0}, "on_each_pair's_order": {"agree": 0, "disagree": 0, "too_close_to_tell": 1}, "mean_difference": 0.31, "mean_absolute_difference_as_percent_of_the_mean_size": 60.2, "mean_absolute_difference_in_changes_between_members_as_percent_of_their_mean_size": null}, "RPBE against r²SCAN+rVV10": {"on_each_member's_sign": {"agree": 2, "disagree": 0}, "on_each_pair's_order": {"agree": 0, "disagree": 0, "too_close_to_tell": 1}, "mean_difference": -0.1, "mean_absolute_difference_as_percent_of_the_mean_size": 19.4, "mean_absolute_difference_in_changes_between_members_as_percent_of_their_mean_size": null}}}, {"quantity": "the saddle's energy from the gas, in eV", "methods_and_checks": ["Plane-wave PAW DFT on slabs in the DFT code, with no zero-point terms. A learned potential proposed the structures, r²SCAN+rVV10 converged them, and any other method is a single point on those. This sort of step hasn't been checked against measurements. Where 17 of our saddles' energies from the gas were set against experiments, mostly for small molecules on silicon and metals, r²SCAN+rVV10 was off by 0.38 eV on average (70% of their mean size), and too low in 16. On the same structures the error was 0.30 eV (55%) in rev-vdW-DF2, 0.28 eV (51%) in RPBE. RPBE has no dispersion term, so can put a state that dispersion binds, as it does a large adsorbed molecule, far too high. The methods' agreement is therefore also counted without it. A value “on a cluster” is a hybrid's on the slab, corrected to the named method on a cluster that is cut from it, and so isn't independent of that hybrid's."], "members": [{"member": "α-cristobalite SiO₂(101) with 4.9 single silanols per nm²", "note": "Its radical was aimed by rule, with no wider search.", "r²SCAN+rVV10": 0.47, "CCSD(T) on a cluster": 0.85, "HSE06-D3(BJ)": 0.61, "rev-vdW-DF2": 0.3, "RPBE": 0.45, "ωB97M-V": 0.85}, {"member": "β-Si₃N₄(0001) with 6.0 NH₂ and 6.0 NH per nm²", "note": "Its radical was aimed by rule, with no wider search.", "r²SCAN+rVV10": 0.41, "CCSD(T) on a cluster": 0.8, "HSE06-D3(BJ)": 0.57, "rev-vdW-DF2": 0.22, "RPBE": 0.38, "ωB97M-V": 0.81}], "agreement": {"margin": 0.03, "all methods but CCSD(T) on a cluster and RPBE": {"on_each_member's_sign": {"agree": 2, "disagree": 0}, "on_each_pair's_order": {"agree": 1, "disagree": 0}}, "all methods": {"on_each_member's_sign": {"agree": 2, "disagree": 0}, "on_each_pair's_order": {"agree": 1, "disagree": 0}}, "HSE06-D3(BJ) against r²SCAN+rVV10": {"on_each_member's_sign": {"agree": 2, "disagree": 0}, "on_each_pair's_order": {"agree": 1, "disagree": 0}, "mean_difference": 0.15, "mean_absolute_difference_as_percent_of_the_mean_size": 34.1, "mean_absolute_difference_in_changes_between_members_as_percent_of_their_mean_size": 33.3}, "rev-vdW-DF2 against r²SCAN+rVV10": {"on_each_member's_sign": {"agree": 2, "disagree": 0}, "on_each_pair's_order": {"agree": 1, "disagree": 0}, "mean_difference": -0.18, "mean_absolute_difference_as_percent_of_the_mean_size": 40.9, "mean_absolute_difference_in_changes_between_members_as_percent_of_their_mean_size": 33.3}, "ωB97M-V against r²SCAN+rVV10": {"on_each_member's_sign": {"agree": 2, "disagree": 0}, "on_each_pair's_order": {"agree": 1, "disagree": 0}, "mean_difference": 0.39, "mean_absolute_difference_as_percent_of_the_mean_size": 88.6, "mean_absolute_difference_in_changes_between_members_as_percent_of_their_mean_size": 33.3}, "CCSD(T) on a cluster against r²SCAN+rVV10": {"on_each_member's_sign": {"agree": 2, "disagree": 0}, "on_each_pair's_order": {"agree": 1, "disagree": 0}, "mean_difference": 0.385, "mean_absolute_difference_as_percent_of_the_mean_size": 87.5, "mean_absolute_difference_in_changes_between_members_as_percent_of_their_mean_size": 16.7}, "RPBE against r²SCAN+rVV10": {"on_each_member's_sign": {"agree": 2, "disagree": 0}, "on_each_pair's_order": {"agree": 1, "disagree": 0}, "mean_difference": -0.025, "mean_absolute_difference_as_percent_of_the_mean_size": 5.7, "mean_absolute_difference_in_changes_between_members_as_percent_of_their_mean_size": 16.7}}}, {"quantity": "the adsorption energy, in eV", "methods_and_checks": ["Plane-wave PAW DFT on slabs in the DFT code, with no zero-point terms. A learned potential proposed the structures, r²SCAN+rVV10 converged them, and any other method is a single point on those. This sort of step hasn't been checked against measurements. Where 17 of our saddles' energies from the gas were set against experiments, mostly for small molecules on silicon and metals, r²SCAN+rVV10 was off by 0.38 eV on average (70% of their mean size), and too low in 16. On the same structures the error was 0.30 eV (55%) in rev-vdW-DF2, 0.28 eV (51%) in RPBE. RPBE has no dispersion term, so can put a state that dispersion binds, as it does a large adsorbed molecule, far too high. The methods' agreement is therefore also counted without it. A value “on a cluster” is a hybrid's on the slab, corrected to the named method on a cluster that is cut from it, and so isn't independent of that hybrid's."], "members": [{"member": "α-cristobalite SiO₂(101) with 4.9 single silanols per nm²", "note": "Its radical was aimed by rule, with no wider search.", "r²SCAN+rVV10": -0.04, "CCSD(T) on a cluster": 0.01, "HSE06-D3(BJ)": -0.01, "rev-vdW-DF2": -0.04, "RPBE": 0.05, "ωB97M-V": 0.04}, {"member": "β-Si₃N₄(0001) with 6.0 NH₂ and 6.0 NH per nm²", "note": "Its radical was aimed by rule, with no wider search.", "r²SCAN+rVV10": -0.11, "CCSD(T) on a cluster": 0.03, "HSE06-D3(BJ)": -0.03, "rev-vdW-DF2": -0.12, "RPBE": 0.11, "ωB97M-V": 0.04}], "agreement": {"margin": 0.03, "all methods but CCSD(T) on a cluster and RPBE": {"on_each_member's_sign": {"agree": 0, "disagree": 2}, "on_each_pair's_order": {"agree": 0, "disagree": 0, "too_close_to_tell": 1}}, "all methods": {"on_each_member's_sign": {"agree": 0, "disagree": 2}, "on_each_pair's_order": {"agree": 0, "disagree": 1}}, "HSE06-D3(BJ) against r²SCAN+rVV10": {"on_each_member's_sign": {"agree": 0, "disagree": 0, "too_close_to_tell": 2}, "on_each_pair's_order": {"agree": 0, "disagree": 0, "too_close_to_tell": 1}, "mean_difference": 0.055, "mean_absolute_difference_as_percent_of_the_mean_size": 73.3, "mean_absolute_difference_in_changes_between_members_as_percent_of_their_mean_size": 71.4}, "rev-vdW-DF2 against r²SCAN+rVV10": {"on_each_member's_sign": {"agree": 2, "disagree": 0}, "on_each_pair's_order": {"agree": 1, "disagree": 0}, "mean_difference": -0.005, "mean_absolute_difference_as_percent_of_the_mean_size": 6.7, "mean_absolute_difference_in_changes_between_members_as_percent_of_their_mean_size": 14.3}, "ωB97M-V against r²SCAN+rVV10": {"on_each_member's_sign": {"agree": 0, "disagree": 2}, "on_each_pair's_order": {"agree": 0, "disagree": 0, "too_close_to_tell": 1}, "mean_difference": 0.115, "mean_absolute_difference_as_percent_of_the_mean_size": 153.3, "mean_absolute_difference_in_changes_between_members_as_percent_of_their_mean_size": 100.0}, "CCSD(T) on a cluster against r²SCAN+rVV10": {"on_each_member's_sign": {"agree": 0, "disagree": 0, "too_close_to_tell": 2}, "on_each_pair's_order": {"agree": 0, "disagree": 0, "too_close_to_tell": 1}, "mean_difference": 0.095, "mean_absolute_difference_as_percent_of_the_mean_size": 126.7, "mean_absolute_difference_in_changes_between_members_as_percent_of_their_mean_size": 128.6}, "RPBE against r²SCAN+rVV10": {"on_each_member's_sign": {"agree": 0, "disagree": 2}, "on_each_pair's_order": {"agree": 0, "disagree": 1}, "mean_difference": 0.155, "mean_absolute_difference_as_percent_of_the_mean_size": 206.7, "mean_absolute_difference_in_changes_between_members_as_percent_of_their_mean_size": 185.7}}}, {"quantity": "the reaction energy, in eV", "methods_and_checks": ["Plane-wave PAW DFT on slabs in the DFT code, with no zero-point terms. A learned potential proposed the structures, r²SCAN+rVV10 converged them, and any other method is a single point on those. This sort of step hasn't been checked against measurements. Where 17 of our saddles' energies from the gas were set against experiments, mostly for small molecules on silicon and metals, r²SCAN+rVV10 was off by 0.38 eV on average (70% of their mean size), and too low in 16. On the same structures the error was 0.30 eV (55%) in rev-vdW-DF2, 0.28 eV (51%) in RPBE. RPBE has no dispersion term, so can put a state that dispersion binds, as it does a large adsorbed molecule, far too high. The methods' agreement is therefore also counted without it. A value “on a cluster” is a hybrid's on the slab, corrected to the named method on a cluster that is cut from it, and so isn't independent of that hybrid's."], "members": [{"member": "α-cristobalite SiO₂(101) with 4.9 single silanols per nm²", "note": "Its radical was aimed by rule, with no wider search.", "r²SCAN+rVV10": 0.23, "CCSD(T) on a cluster": 0.28, "HSE06-D3(BJ)": 0.26, "rev-vdW-DF2": 0.03, "RPBE": -0.07, "ωB97M-V": 0.32}, {"member": "β-Si₃N₄(0001) with 6.0 NH₂ and 6.0 NH per nm²", "note": "Its radical was aimed by rule, with no wider search.", "r²SCAN+rVV10": 0.1, "CCSD(T) on a cluster": 0.17, "HSE06-D3(BJ)": 0.13, "rev-vdW-DF2": -0.13, "RPBE": -0.38, "ωB97M-V": 0.22}], "agreement": {"margin": 0.03, "all methods but CCSD(T) on a cluster and RPBE": {"on_each_member's_sign": {"agree": 0, "disagree": 1, "too_close_to_tell": 1}, "on_each_pair's_order": {"agree": 1, "disagree": 0}}, "all methods": {"on_each_member's_sign": {"agree": 0, "disagree": 2}, "on_each_pair's_order": {"agree": 1, "disagree": 0}}, "HSE06-D3(BJ) against r²SCAN+rVV10": {"on_each_member's_sign": {"agree": 2, "disagree": 0}, "on_each_pair's_order": {"agree": 1, "disagree": 0}, "mean_difference": 0.03, "mean_absolute_difference_as_percent_of_the_mean_size": 18.2, "mean_absolute_difference_in_changes_between_members_as_percent_of_their_mean_size": 0.0}, "rev-vdW-DF2 against r²SCAN+rVV10": {"on_each_member's_sign": {"agree": 0, "disagree": 1, "too_close_to_tell": 1}, "on_each_pair's_order": {"agree": 1, "disagree": 0}, "mean_difference": -0.215, "mean_absolute_difference_as_percent_of_the_mean_size": 130.3, "mean_absolute_difference_in_changes_between_members_as_percent_of_their_mean_size": 23.1}, "ωB97M-V against r²SCAN+rVV10": {"on_each_member's_sign": {"agree": 2, "disagree": 0}, "on_each_pair's_order": {"agree": 1, "disagree": 0}, "mean_difference": 0.105, "mean_absolute_difference_as_percent_of_the_mean_size": 63.6, "mean_absolute_difference_in_changes_between_members_as_percent_of_their_mean_size": 23.1}, "CCSD(T) on a cluster against r²SCAN+rVV10": {"on_each_member's_sign": {"agree": 2, "disagree": 0}, "on_each_pair's_order": {"agree": 1, "disagree": 0}, "mean_difference": 0.06, "mean_absolute_difference_as_percent_of_the_mean_size": 36.4, "mean_absolute_difference_in_changes_between_members_as_percent_of_their_mean_size": 15.4}, "RPBE against r²SCAN+rVV10": {"on_each_member's_sign": {"agree": 0, "disagree": 2}, "on_each_pair's_order": {"agree": 1, "disagree": 0}, "mean_difference": -0.39, "mean_absolute_difference_as_percent_of_the_mean_size": 236.4, "mean_absolute_difference_in_changes_between_members_as_percent_of_their_mean_size": 138.5}}}]}